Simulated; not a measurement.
{"step": "TiCl4* + AlCl2* → AlCl3* + TiCl3*", "face": "γ-TiAl(110)", "about": "Part of a network of reactions for the thermal atomic layer deposition of TiAl on itself. The slab was cut from the crystal at rev-vdW-DF2's lattice (a = 2.808, c = 4.064 Å), and is 8.4 Å thick, with its lowest 57% of atoms held and Al outermost. Its indices are those of the usual four-atom cell, whose a is √2 times that one. In rev-vdW-DF2 it had the lowest surface energy, by only 1 to 3%, of 8 endings of 5 low-index faces that aren't polar, each in its smallest cell, at chemical potentials midway between those of the film's equilibria with its two neighbouring solids. In rev-vdW-DF2's tests of this slab with Cl, CO and an adatom, a finer k-mesh than the energies' moved an energy of adsorption by up to 0.02 eV (1.3%), a wider cell (where the site was the same) by 0.02 eV (1.4%), and more held layers by 0.09 eV (6.0%), where the percentages are of those energies' mean size. The film is taken to be this form of the crystal, though it may grow in another, or be amorphous. The clean slab has no moment in rev-vdW-DF2, but r²SCAN+rVV10 has a magnetic state that is 5 meV an atom lower, which isn't used.", "method": "Plane-wave PAW DFT in our DFT code. rev-vdW-DF2 made the structures and vibrations, from starts that learned potentials proposed, and r²SCAN+rVV10, optB88-vdW and RPBE are single points on those structures. optB88-vdW is close kin to rev-vdW-DF2, so their agreement shows little, and RPBE has no dispersion, so it binds large fragments too weakly. A star marks what is adsorbed. Each fragment is alone in its cell on a clean face, where a film that grows is crowded and rough. Energies are electronic, with no zero-point energy unless they say so. The slab is Al48Ti36, with its lowest 48 atoms held, in a cell of 1.37 nm² by 25 Å, with a dipole correction. Its k-mesh is 2×2 shifted for structures and 3×3 for energies, which are extrapolated from a Gaussian smearing of 0.2 eV. Each energy had a search for lower electronic states. rev-vdW-DF2's also tested for a magnet, and the other methods have spin only where it found one. Wavenumbers are with the slab held still, so by the reduced mass the stretch of a bond to one of its atoms is too low, by up to about half where that atom is much the lighter. Reactants and products are each at their lowest found, and apart, from runs that aren't among those timed here. For a metal complex that any cycle doses, a whole silane, H2, O2, O3 and N2O, that is only among the forms in which it lands from the gas. Atoms count as bonded within 1.22 times the sum of their covalent radii plus 0.1 Å, and hollows of different stacking aren't told apart.", "search": "The learned potential PET-MAD began 18 scans and 40 guesses with the bonds half made, and refined the lowest, which it also tried at 24 other places. Another learned potential climbed from 32 copies of the lowest tops. DFT tried 2 of the lowest paths, and a lower one may exist. Moves between sites and conformers are taken to be faster than the step. One calculator jumped between all these structures, which is the likely cause of any warning on its trajectory's energy.", "known_errors": ["Against 15 barriers of small molecules on Ru, Rh, Ir and NiAl, derived from measurements (three are those of functionals that match molecular beams, one of them RPBE), the mean absolute error was 0.41 eV (46% of the mean size) in rev-vdW-DF2, 0.50 (55%) in r²SCAN+rVV10, 0.35 (39%) in optB88-vdW and 0.16 (18%) in RPBE. On average rev-vdW-DF2 put the 7 from the gas 0.56 eV (77%) too low, the 5 splittings on the surface 0.29 eV (31%) too low and the 3 recombinations 0.28 eV (22%) too high. In rev-vdW-DF2, 29 differences between them of over 0.2 eV (0.87 on average) were 58% off, and 86% had the right sign. So rev-vdW-DF2 missed our pass mark (0.2 eV and 25%, with differences under 50% off and 85% right in sign). RPBE met it. Trends between faces are barely tested. No measured case had a halogen, a precursor or a large ligand, or was on Mo or a silicide.", "In all 26 whole reactions that were checked against tabulated enthalpies (of metal halides, carbonyls and RuO₄), all four methods put the way from the gaseous precursor to the film too far uphill, by a mean 1.6 to 1.9 eV a molecule (47% to 57% of the mean size). Their spread doesn't show this error, and how it's shared among the steps is unknown.", "A random 162 steps were searched again on PET-MAD alone, about three times as hard and from another seed. In rev-vdW-DF2 its top was over 0.1 eV lower (about 14% of a typical barrier) in 24, and that much higher in 11. Only 10 of the lower ones were converged saddles that lead to the products, and those were at most 0.5 eV lower.", "As a test of the program alone, VASP made r²SCAN+rVV10 single points on the same structures for 1099 steps of smaller fragments without spin. Its barriers differed from our DFT code's by a mean 0.004 eV (0.6% of their mean size), and by at most 0.03."], "outcome": "The top is a saddle that was converged on DFT's forces, with a negative curvature along its mode. DFT relaxations from its two sides gave the structures before and after it. Those could stop at 0.05 eV/Å, so either may be a shelf and no true minimum.", "top_above_the_reactants_eV": {"rev-vdW-DF2": 0.38, "r²SCAN+rVV10": 0.39, "optB88-vdW": 0.37, "RPBE": 0.46, "range": "0.09 eV, 23% of their mean size (0.02 eV without RPBE)"}, "reaction_energy_eV": {"rev-vdW-DF2": 0.31, "r²SCAN+rVV10": 0.35, "optB88-vdW": 0.3, "RPBE": 0.18, "range": "0.17 eV, 60% of their mean size (0.05 eV without RPBE)", "signs": "agree"}, "rates": {"about": "By transition-state theory, at kT/h over the highest in free energy of the top and the two sides, with no tunnelling, diffusion or count of equivalent paths. Where two fragments meet, a constant is per site, and is to be multiplied by both coverages. The adsorbate's atoms vibrate harmonically on a rigid slab, with imaginary modes and those under 50 cm⁻¹ raised to that, which understates the entropy of what is loosely bound.", "°C": [200, 300, 400], "forward": {"rev-vdW-DF2_zero_point_change_to_the_top_eV": -0.01, "rev-vdW-DF2_prefactor_over_the_top_at_300_°C_per_s": "2.1e+12", "log10_rate_constant_per_s": {"rev-vdW-DF2": [8.4, 9.1, 9.6], "r²SCAN+rVV10": [8.3, 9.0, 9.5], "optB88-vdW": [8.5, 9.2, 9.7], "RPBE": [7.5, 8.4, 9.0], "range": [1.0, 0.8, 0.7], "range_without_RPBE": [0.2, 0.2, 0.2]}}, "backward": {"rev-vdW-DF2_zero_point_change_to_the_top_eV": 0.0, "rev-vdW-DF2_prefactor_over_the_top_at_300_°C_per_s": "8.4e+11", "log10_rate_constant_per_s": {"rev-vdW-DF2": [11.2, 11.4, 11.5], "r²SCAN+rVV10": [11.5, 11.6, 11.6], "optB88-vdW": [11.2, 11.3, 11.4], "RPBE": [8.9, 9.4, 9.8], "range": [2.6, 2.2, 1.8], "range_without_RPBE": [0.3, 0.3, 0.2]}}}, "in_rev-vdW-DF2": {"apart": {"TiCl4*": "Ti to 4 Al and 1 Ti; Cl to 1 Al (×4)", "AlCl2*": "Al to 4 Al and 1 Ti; Cl to 1 Al (×2)", "AlCl3*": "Al to 4 Al and 1 Ti; Cl to 1 Al (×2)", "TiCl3*": "Ti to 4 Al and 1 Ti; Cl to 1 Al (×3)"}, "along_the_path": {"before": {"eV_against_the_top_on_the_structures_mesh": -0.31, "parting_Ti1–Cl2_Å": 2.42, "forming_Cl2–Al6_Å": 3.19, "bonded": "Ti to 4 Al and 1 Ti; Cl to 1 Al (×5); Al to 4 Al and 1 Ti"}, "top": {"eV_against_the_top_on_the_structures_mesh": 0.0, "parting_Ti1–Cl2_Å": 3.24, "forming_Cl2–Al6_Å": 2.32, "bonded": "Ti to 4 Al and 1 Ti; Cl to 1 Al (×6); Al to 4 Al and 1 Ti"}, "after": {"eV_against_the_top_on_the_structures_mesh": -0.02, "parting_Ti1–Cl2_Å": 3.79, "forming_Cl2–Al6_Å": 2.21, "bonded": "Ti to 4 Al and 1 Ti; Cl to 1 Al (×5); Al to 4 Al and 1 Ti"}}, "at_the_top": {"bonds_to_the_slab_Å": {"Ti1–Ti(s)": [2.7], "Ti1–Al(s)": [2.88, 2.92, 2.93, 3.0], "Cl2–Al(s)": [2.61], "Cl3–Al(s)": [2.38], "Cl4–Al(s)": [2.36], "Cl5–Al(s)": [2.45], "Al6–Ti(s)": [2.69], "Al6–Al(s)": [2.79, 2.84, 2.87, 3.02], "Cl7–Al(s)": [2.38], "Cl8–Al(s)": [2.77]}, "own_bonds_Å": {"Ti1–Cl3": 2.39, "Ti1–Cl4": 2.41, "Ti1–Cl5": 2.36, "Cl2–Al6": 2.32, "Al6–Cl7": 2.36, "Al6–Cl8": 2.23}, "bader_charge_e": -2.3, "bader_charges_e": {"Ti1": 1.17, "Cl2": -0.83, "Cl3": -0.75, "Cl4": -0.74, "Cl5": -0.73, "Al6": 1.27, "Cl7": -0.86, "Cl8": -0.83}, "work_function_eV": {"clean": 4.29, "with_it": 4.91}, "d_band_centre_of_the_bonded_atoms_when_clean_eV": 1.13, "largest_move_of_a_slab_atom_Å": 0.19, "wavenumbers_cm-1": "29i 54 57 66 81 89 96 114 121 129 135 141 156 162 164 169 189 201 276 291 303 332 342 395", "structure_Å": "Ti1 0.00 0.00 1.55; Cl2 2.31 2.03 2.56; Cl3 1.76 -1.35 2.45; Cl4 -1.62 -1.56 2.40; Cl5 -1.30 1.76 2.42; Al6 4.21 2.76 1.45; Cl7 5.72 1.26 2.44; Cl8 5.03 4.51 2.56; Ti(s) 0.03 0.06 -1.15; Al(s) 2.18 -1.34 0.11; Al(s) -2.09 -1.35 0.10; Al(s) 2.11 1.48 0.02; Al(s) -2.06 1.49 0.11; Ti(s) 4.16 2.86 -1.25; Al(s) 6.28 1.44 0.14; Al(s) 6.19 4.30 0.05; Al(s) 2.06 4.28 -0.06"}}, "doubts": ["Some of these results are doubtful; see the notes after them."], "notes_on_the_results": {"doubts": ["TiCl3* has a moment, but r²SCAN+rVV10 would make the whole slab a magnet. So that method ran without spin, and its energy includes rev-vdW-DF2's change with spin, of -0.01 eV.", "TiCl3* has a moment in RPBE that differs from rev-vdW-DF2's by over 2 μB, so that energy may include the slab's own magnetism."]}, "run_times": ["a search for a fragment's poses with the learned potential PET-MAD (89 atoms): 2,151 s on 16 vCPUs (Intel Xeon).", "a search for a step's saddles with the learned potential PET-MAD (92 atoms): 917 s on 16 vCPUs (AMD EPYC).", "rev-vdW-DF2 search for a saddle and its ends in our DFT code, with the learned potential PET-MAD choosing the steps (92 atoms): 497 s on 16 vCPUs (AMD EPYC).", "rev-vdW-DF2 relaxation of a slab in our DFT code (84 atoms): 24 s on 16 vCPUs (AMD EPYC).", "rev-vdW-DF2 single point on a slab in our DFT code, with a search for lower electronic states, 3 runs (84 to 92 atoms): 22 to 305 s each on 16 vCPUs (AMD EPYC).", "r²SCAN+rVV10 single point on a slab in our DFT code, with a search for lower electronic states, 2 runs (84 to 92 atoms): 85 to 142 s each on 16 vCPUs (AMD EPYC).", "optB88-vdW single point on a slab in our DFT code, with a search for lower electronic states, 2 runs (84 to 92 atoms): 35 to 96 s each on 16 vCPUs (AMD EPYC).", "RPBE single point on a slab in our DFT code, with a search for lower electronic states, 2 runs (84 to 92 atoms): 26 to 33 s each on 16 vCPUs (AMD EPYC).", "searches for saddles and their ends with a learned potential, and not DFT (92 atoms): 21 s on one shared H100.", "rev-vdW-DF2 force constants of an adsorbate by finite differences in our DFT code, 2 runs (92 atoms): 297 to 356 s each on 16 vCPUs (AMD EPYC)."]}